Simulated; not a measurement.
{"formula": "Fr2EuAgF6", "space_group": "Fm-3m", "property": "magnetic ground state among collinear orders", "method": {"name": "r²SCAN", "program": "dft", "known_error": "On compounds whose moments are Eu's in our tests, it told rightly whether a magnet has a net moment or is an antiferromagnet in 40 of 65, gave a net moment to 25 of the 51 antiferromagnets, and gave moments to all 6 that have no magnetic order."}, "notes": ["The moments are spins alone, and a site's is that within a sphere whose radius is about 0.4 of its atom's shortest bond.", "The values with spin–orbit coupling rest on a further run, with no atom moved and the spins started along c. All the others leave it out.", "Nearly all the compounds of Fr from which the hull is built are copies of like elements' compounds, so a missing competing phase is likelier than usual.", "r²SCAN puts Eu's filled 4f levels too high, which narrows the gap of a compound of divalent Eu or closes it, and its volume can be 5% too small. It also binds trivalent Eu too weakly, by about 0.6 eV for each Eu atom beyond its usual error, in our test against measurement.", "Beside the open 4f shell of trivalent Ce, Eu or Yb, the gap in r²SCAN usually opens at the 4f levels, and was 4 to 8 times too narrow in our tests on five oxides."], "caution": "Some of these results are doubtful; see the notes after them.", "structure": {"cell": {"a": 9.35}, "sites": [["Fr", "8c", 0.25, 0.25, 0.25], ["Ag", "4a", 0, 0, 0], ["Eu", "4b", 0.5, 0.5, 0.5], ["F", "24e", 0.2608, 0, 0]], "relaxed_in": "r²SCAN", "starting_structure": "a guess, made by putting other elements into another crystal's structure, with its cell estimated from like compounds, by learned potentials and a fit to DFT's volumes"}, "values": {"magnetic_order": "antiferromagnetic", "kind_of_order_is_decided_in_this_method": false, "net_moment_μB_per_formula_unit": 0.0, "site_moments_μB": {"Eu": [5.94, -5.94]}, "with_spin_orbit": {"sizes_of_spin_moments_μB": {"Eu": 5.91}}, "without_it_on_the_same_k_points": {"sizes_of_spin_moments_μB": {"Eu": 5.94}}, "list_of_orders_from_another_structure_or_filling": [{"order": "the ground state's order (spins opposed in 2/3 of the Eu–Eu pairs at 6.60 Å)", "energy_meV_per_magnetic_atom": -0.4}, {"order": "parallel spins", "energy_meV_per_magnetic_atom": 0}, {"order": "spins opposed in 1/3 of the Eu–Eu pairs at 6.60 Å", "energy_meV_per_magnetic_atom": 0.1}, {"order": "spins opposed in all of the Eu–Eu pairs at 6.60 Å", "energy_meV_per_magnetic_atom": 0.1}]}, "ground_state": {"method": "r²SCAN", "program": "dft", "energy_above_hull_meV_per_atom": 0}, "notes_on_the_results": {"notes": ["By their coarse meshes of k-points, the list's energies can be several meV off.", "The runs in the list of orders had another structure, spin state or filling of the orbitals than the ground state, so their energies don't measure the coupling of its spins.", "The lowest orders that were compared lie within 1 meV per magnetic atom of each other, so in this method the crystal would order only below about 10 K, if at all, unless other pairs of spins couple more strongly.", "Its Eu has a moment of about 6 μB, which marks it as trivalent, or nearly so. The real trivalent ion has no moment in its ground state, since its orbital moment, which is left out here, cancels its spin. r²SCAN also puts its one empty majority-spin 4f level at or just above the Fermi level, which closes any real gap or makes it far too narrow.", "The magnetic order is undecided, since the lowest states are too close to rank with confidence. One of them has a net moment of 6.0 μB per formula unit, and the values are for another. Spins are opposed in 2/3 of the Eu–Eu pairs at 6.61 Å and in none at 9.35 Å. The spins form alternating (100) layers, 4.7 Å apart. With its spins parallel, the net moment is 6.00 μB per formula unit, which counts the spin outside the spheres too.", "This is the lowest state found from 11 collinear starts. The list's distances and energies, per Eu, are from rougher runs with fewer k-points, on one structure close to the final one. With the two compared states relaxed and with the full k-points, this state lies 0.4 meV per Eu below parallel spins. In the rougher runs, an opposed order at +0.1 meV per Eu has a gap in r²SCAN that is 0.14 eV wider than parallel spins'.", "Parallel spins gain 239 meV per Eu on leaving the crystal's symmetry, under which the electrons share a degenerate level's orbitals equally. That comes from filling some of those orbitals rather than others, together with the distortion, and mostly from the filling if the atoms hardly move. The comparison of the orders allows for it.", "Spin–orbit coupling, which the search of orders leaves out, splits an f shell's levels by itself, so the real crystal may gain nothing by distorting.", "A distortion to a lower symmetry strains the crystal by up to 0.4% and shifts atoms by up to 0.03 Å, which is averaged out in the structure that is given."]}}